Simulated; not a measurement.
{"formula": "Li2ZnSiO4", "space_group": "P2_1/c", "property": "surface energy and band edges", "of": {"face": "(0 2 1)", "termination": "2 Li, with 2 O at 0.15 Å beneath it as cut"}, "method": {"name": "r²SCAN on a slab, with HSE06 for the band edges that are marked so", "program": "dft", "known_error": "In our tests on ten faces, ionisation energies were on average 0.4 eV off in HSE06 and 0.8 in r²SCAN, and up to 1.1 and 1.7 too low (MgO), and seven faces' affinities 0.3 and 0.4 eV off on average, and up to 0.9 and 1.2; the surface energy is untested."}, "notes": ["The band edges are the crystal's own, and leave out the face's states in the gap.", "The cut breaks 9.7 Li–O (1.93 to 2.02 Å) and 4.9 Zn–O (1.94 to 1.96 Å) bonds per nm², for the two new faces together.", "The slab is bare and stoichiometric. A learned potential (PET-OMat) chose its cut and starting positions, from which r²SCAN relaxed it, with its middle held. A reconstruction may have been missed.", "The remaining notes are on the crystal's structure and ground state.", "A real form can lie above another if it is made at high pressure or temperature. DFT can also misrank two forms, as r²SCAN puts rutile above anatase, and hcp Co above bcc.", "The gap in r²SCAN is typically 20 to 30% too narrow, by our tests."], "caution": "The crystal's structure or ground state is in some doubt; see the notes after the results.", "values": {"surface_energy_J_per_m2": 0.87, "ionisation_energy_eV": 6.45, "electron_affinity_eV": 1.87, "ionisation_energy_hse06_eV": 7.32, "electron_affinity_hse06_eV": 1.47, "gap_at_face_eV": 3.45, "filled_surface_states_above_valence_top_eV": 0.7, "empty_surface_states_below_conduction_bottom_eV": 0.43, "tensile_surface_stress_averaged_over_directions_N_per_m": -0.1, "outer_atoms_move_out_from_slab_middle_A": {"Li": -0.06}}, "structure": {"cell": {"a": 5.023, "b": 10.603, "c": 7.97, "beta": 128.45}, "sites": [["Li", "4e", 0.0388, 0.0761, 0.2405], ["Li", "4e", 0.1843, 0.1634, 0.9944], ["Zn", "4e", 0.3099, 0.665, 0.0003], ["Si", "4e", 0.4345, 0.0874, 0.7471], ["O", "4e", 0.1075, 0.0893, 0.7466], ["O", "4e", 0.2443, 0.6604, 0.5388], ["O", "4e", 0.3252, 0.16, 0.5309], ["O", "4e", 0.4489, 0.0574, 0.2453]], "relaxed_in": "r²SCAN", "starting_structure": "a calculated one from the Materials Project", "slab": {"atoms": 160, "thickness_A": 20.2, "surface_cell": {"a": 5.02, "b": 16.38, "gamma": 89.5}}}, "ground_state": {"method": "r²SCAN", "program": "dft", "energy_above_hull_meV_per_atom": 6, "magnetic_order": "none"}, "notes_on_the_results": {"notes": ["The remaining notes are on the crystal's structure and ground state.", "The crystal lies 6 meV per atom above another structure of this formula, one from OQMD in space group Pc."]}, "run_times": {"this_property": ["The learned potential PET-OMat, first guess at the structure, which DFT may not use (32 atoms): 12 s on 4 vCPUs (AMD EPYC).", "The learned potential PET-OMat, screening and relaxations of candidate slabs, 4 runs: from 3.5 min (at most 128 atoms, 1 face) to 18 min (at most 128 atoms, 14 faces) on 16 vCPUs (AMD EPYC), summing to 32 min.", "r²SCAN relaxation in a fixed cell, 6 runs (cell with vacuum): from 13 s (64 atoms, 12 k-points, 5 steps) to 64 s (160 atoms, 4 k-points, 5 steps) on 16 vCPUs, summing to 3.8 min.", "r²SCAN single point, 5 runs (32 atoms): from 23 s (6 k-points, cell with vacuum) to 55 s (16 k-points, cell with vacuum) on 4 vCPUs (Intel Xeon), summing to 3.2 min.", "r²SCAN single point, 7 runs (cell with vacuum): from 22 s (96 atoms, 3 k-points) to 2.1 min (160 atoms, 8 k-points) on 16 vCPUs (Intel Xeon), summing to 6.2 min.", "r²SCAN single point with band energies, 3 runs (cell with vacuum): from 52 s (64 atoms, 16 k-points, bands at 29 k-points) to 3.0 min (160 atoms, 6 k-points, bands at 14 k-points) on 16 vCPUs, summing to 5.1 min.", "r²SCAN single point with band energies, 2 runs (32 atoms, bands at 1 k-point): 18 s (18 k-points) and 21 s (24 k-points) on 4 vCPUs (Intel Xeon).", "HSE06 single point with band energies (32 atoms, 18 k-points, bands at 2 k-points): 23 s on 16 vCPUs (Intel Xeon).", "HSE06 single point, 3 runs (cell with vacuum): from 12 s (32 atoms, 6 k-points) to 61 s (96 atoms, 4 k-points) on 16 vCPUs (AMD EPYC), summing to 1.9 min.", "Together these used 13 vCPU-hours.", "These runs were for 3 cuts of its faces together."]}}